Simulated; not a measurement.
{"formula": "Pb6HgCl12", "space_group": "R-3", "property": "orbital make-up of the electronic states", "method": {"name": "r²SCAN+rVV10, with Löwdin's projections of the states", "program": "our DFT code", "known_error": "In our tests on 61 crystals, our DFT code and VASP agreed within 0.05 eV on a centre and 1 point on a share nine times in ten, but another choice of orbitals often changes a share by 10 to 60% of itself, and typically moves a centre by 0.1 eV, or by 0.3 for an early metal's d and 0.7 for a metal's p."}, "notes": ["Our DFT code projects the states on free atoms' orbitals, made orthogonal by Löwdin's method, and our own script averages over energy, so counts and shares are approximate.", "A shell's centre is the mean energy of the middle 80% of its filled states, over all its element's atoms, and its marks are the means around their 10% and 90% points. Its count includes its share of the bonds, so a formally empty shell has one too.", "Energies are from the valence-band top, and states are counted down to −17 eV. A shell may have gaps between its marks, so its centre is a mean and needn't be a level. Weight in a distant band can pull a mark far out, and the centre too.", "The shares of the highest filled and the lowest empty state are means over any states that are degenerate with them. Those within 0.3 eV can differ, since a flatter band nearby can outweigh that state.", "These states are calculated without spin–orbit coupling, which would split Hg 5d and Pb 6p.", "The remaining notes are on the crystal's structure and ground state.", "Without spin–orbit coupling, the gap in r²SCAN+rVV10 of a halide of Tl or Pb is typically about 10% too narrow.", "With spin–orbit coupling a gap in r²SCAN+rVV10 is usually too narrow, so it needn't be nearer the real one than the gap without."], "caution": "Some of these results are doubtful; see the notes after them.", "structure": {"cell": {"a": 14.578, "c": 9.378}, "sites": [["Pb", "18f", 0.0873, 0.5051, 0.3178], ["Hg", "3a", 0, 0, 0], ["Cl", "18f", 0.0339, 0.263, 0.9379], ["Cl", "18f", 0.066, 0.1921, 0.3425]], "relaxed_in": "r²SCAN+rVV10", "starting_structure": "a calculated one from the Alexandria database"}, "values": {"filled_shells": {"Pb 6s": {"electrons_per_atom": 2.0, "centre_eV": -6.87, "lower_mark_eV": -8.6, "upper_mark_eV": -1.4}, "Pb 6p": {"electrons_per_atom": 1.2, "centre_eV": null, "lower_mark_eV": null, "upper_mark_eV": -2.6}, "Hg 5d": {"electrons_per_atom": 10.0, "centre_eV": -3.82, "lower_mark_eV": -3.9, "upper_mark_eV": -3.6}, "Cl 3p": {"electrons_per_atom": 5.5, "centre_eV": -2.7, "lower_mark_eV": -4.3, "upper_mark_eV": -1.5}}, "shares_within_0.3_eV_of_the_valence_band_top_percent": {"Cl 3p": 17, "Pb 6p": 1, "Pb 6s": 1, "the rest": 81}, "shares_within_0.3_eV_of_the_conduction_band_bottom_percent": {"Pb 6p": 80, "Cl 3p": 7, "the rest": 13}, "shares_of_the_highest_filled_state_percent": {"Cl 3p": 22, "Pb 6s": 1, "Pb 6p": 1, "the rest": 76}, "shares_of_the_lowest_empty_state_percent": {"Pb 6p": 82, "Cl 3p": 5, "the rest": 13}}, "ground_state": {"method": "r²SCAN+rVV10", "program": "our DFT code", "energy_above_hull_meV_per_atom": 110, "magnetic_order": "none"}, "notes_on_the_results": {"notes": ["Part of Pb 6p lies far down, among the s bands, which pull its lower mark down to −15.0 eV, and can pull its centre too, which comes out at −5.23 eV, so neither is given as a value.", "The rest of the states lies in shells that aren't named, such as most elements' outer s, or in no orbital, as between the atoms. At the valence-band top it is so large that the named shells are a poor description. Most metals' empty p shells aren't projected on, so their neighbours' counts and shares take in part of that weight."]}, "run_times": {"this_property": ["Our DFT code, r²SCAN+rVV10 single point with density of states (19 atoms, 4×4×4 k-mesh, 8×8×8 k-mesh for the density of states): 23 s on 16 vCPUs (AMD EPYC)."]}}